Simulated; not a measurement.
{"formula": "SrTe", "space_group": "Fm-3m", "property": "the elastic constants, and the bulk, shear and Young's moduli, in a hybrid", "method": {"name": "small strains in a hybrid, starting from the crystal as relaxed in B3LYP", "program": "dft", "run_in": "B3LYP", "as_run": ["The DFT code strained the relaxed crystal in B3LYP. Its stresses are corrected for a coarse k-mesh by runs of r²SCAN."], "in_general": "The crystal is strained slightly along each independent direction, in the hybrid that relaxed it and its own magnetic order. Each cell's atoms are relaxed on a coarse k-mesh, and r²SCAN's change of stress on a fine one corrects for that, except in a magnetic or correlated insulator, or where a strain nearly closes r²SCAN's gap. The moduli are Hill's means at 0 K. The DFT code relaxes the crystal and each strained cell's atoms, and gives the stresses. Our own scripts combine them and fit the constants."}, "notes": ["The DFT code strained the relaxed crystal in B3LYP. Its stresses are corrected for a coarse k-mesh by runs of r²SCAN."], "values": {"bulk_modulus_in_GPa": 32, "shear_modulus_in_GPa": 21, "Young's_modulus_in_GPa": 51}, "structure": {"cell": {"a": 6.792}, "sites": [["Sr", "4a", 0, 0, 0], ["Te", "4b", 0.5, 0.5, 0.5]], "relaxed_in": "B3LYP", "starting_structure": "a calculated one from the Materials Project"}, "notes_on_the_results": {"notes": ["Elastic constants in GPa (atoms relaxed under strains of about 1%): C₁₁ = 70.2, C₁₂ = 12.3, C₄₄ = 16.6.", "A polycrystal, by Hill's mean: bulk modulus 31.6 GPa, shear modulus 20.8 GPa, Young's modulus 51.1 GPa, Poisson's ratio 0.23.", "Held at the hybrid's lattice and not its own, and with its atoms relaxed, r²SCAN gives a bulk modulus of 29.7 GPa and a shear modulus of 20.7 GPa."]}, "run_times": {"this_calculation": ["r²SCAN relaxation in a fixed cell for the elastic constants, 3 runs (2 atoms, 6×6×6 k-mesh, 1 step): 2 to 4 s each on 4 vCPUs (Intel Xeon), summing to 10 s.", "B3LYP relaxation in a fixed cell for the elastic constants, 2 runs (2 atoms, 4×4×4 k-mesh, 1 step): 4 to 7 s each on 16 vCPUs (AMD EPYC).", "r²SCAN single point for the elastic constants, 4 runs (2 atoms): from 2 s (4×4×4 k-mesh) to 3 s (6×6×6 k-mesh) on 4 vCPUs (Intel Xeon), summing to 9 s.", "Together these used 4.2 vCPU-minutes."]}}